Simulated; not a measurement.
{"formula": "Au6ZnGe", "space_group": "I4/mmm", "property": "electric field gradients and quadrupole couplings", "method": {"name": "r²SCAN", "program": "dft", "known_error": "These runs use's own PAW data, which differ from the ground state's."}, "notes": ["The gradients are for atoms at rest. Vzz is the tensor's principal value of largest size. A coupling is the size of eQVzz/h, for the isotope's tabulated quadrupole moment Q (Stone, IAEA, INDC(NDS)-0833, 2021). A site's number counts its element's sites in the structure's order.", "Spin–orbit coupling is left out, which can move the gradients at and beside Au. In our tests it moved some heavy elements' by next to nothing, and Bi's in Bi₂Se₃ by over half."], "caution": "Some of these results are doubtful; see the notes after them.", "values": {"sites": {"Au1": {"Vzz_1e21_V_per_m2": 1.21, "asymmetry": 0.0, "Vzz_axis": "along c (along its bonds to Ge and Zn)", "isotope": "197Au", "quadrupole_coupling_size_MHz": 16.0, "highest_NQR_line_MHz": 8.01}, "Au2": {"Vzz_1e21_V_per_m2": -15.3, "asymmetry": 0.39, "Vzz_axis": "along c (towards a neighbouring Au)", "isotope": "197Au", "quadrupole_coupling_size_MHz": 202, "highest_NQR_line_MHz": 104}, "Zn": {"Vzz_1e21_V_per_m2": -2.45, "asymmetry": 0.0, "isotope": "67Zn", "quadrupole_coupling_size_MHz": 7.24, "highest_NQR_line_MHz": 2.17}, "Ge": {"Vzz_1e21_V_per_m2": -4.09, "asymmetry": 0.0, "isotope": "73Ge", "quadrupole_coupling_size_MHz": 19.4, "highest_NQR_line_MHz": 3.23}}}, "structure": {"cell": {"a": 4.968, "c": 11.334}, "sites": [["Au", "4e", 0, 0, 0.2434], ["Au", "8g", 0, 0.5, 0.1222], ["Zn", "2a", 0, 0, 0], ["Ge", "2b", 0, 0, 0.5]], "relaxed_in": "r²SCAN", "starting_structure": "a calculated one from the Alexandria database"}, "ground_state": {"method": "r²SCAN", "program": "dft", "energy_above_hull_meV_per_atom": 86, "magnetic_order": "none"}, "notes_on_the_results": {"notes": ["At Au1, a coarser mesh of k-points changes the gradient by 9%.", "By Löwdin's projections in the DFT code, Au1's d orbitals hold 9.77 electrons, and dxy + dx²−y² − (dxz + dyz)/2 − dz² is +0.02, with z along the axis of Vzz; Au2's d orbitals hold 9.73 electrons, and dxy + dx²−y² − (dxz + dyz)/2 − dz² is +0.01, with z along the axis of Vzz. These counts move charge from anions to cations, so they compare only between sites with like neighbours, and to about 0.03 electron. A positive imbalance makes Vzz more positive, but uneven p orbitals, which aren't counted, often outweigh it.", "The gradient at Au1 and Au2 is less sure than the known error says. Those of linear gold(I) were 11 to 38% too small, and those of square-planar gold(III) up to 1.9 mm/s off, most of all where the measured one is near zero.", "At Zn and Ge, a coarser mesh of k-points may change the gradient by up to a quarter, or by 0.04 × 10²¹ V/m² where it is small.", "The remaining notes are on the crystal's structure and ground state.", "The crystal's relaxation began in space group Fmmm with 8 atoms in the primitive cell, and ended within 0.03 Å of the higher symmetry of space group I4/mmm."]}, "run_times": {"this_property": ["r²SCAN single point with electric field gradients (8 atoms, 2,880 k-points): 2.3 min on 4 vCPUs (Intel Xeon).", "r²SCAN single point with electric field gradients on a coarser k-mesh as a check (8 atoms, 1,440 k-points): 52 s on 4 vCPUs (Intel Xeon).", "r²SCAN single point (8 atoms, 600 k-points): 31 s on 4 vCPUs (AMD EPYC).", "Together these used 15 vCPU-minutes."]}}